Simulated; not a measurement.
{"formula": "LaCuOS", "space_group": "P4/nmm", "property": "relaxed structure and ground state", "method": {"name": "MS2", "program": "VASP 6.6.1", "in_general": "The crystal is relaxed with density functional theory in VASP, a plane-wave PAW code, using MS2, a meta-GGA functional, with spin. DFT starts from a learned potential's guess (PET-MAD or PET-OMat) where that lies near the starting structure, and from the starting structure too where the guess goes far. A few collinear magnetic orders are tried wherever a moment survives, and the relaxation keeps the starting symmetry unless such an order lowers it. All this is at 0 K, for perfectly ordered crystals, without zero-point energy, spin–orbit coupling, a Hubbard U or long-range dispersion forces. VASP gives the energies, forces and stresses, and our own optimiser moves the atoms and the cell, with the stress corrected for the finite cutoff. In our tests, runs on one structure settled in states up to 0.17 eV per atom apart, and volumes were up to 8% too small."}, "values": {"volume_Å3_per_atom": 16.57, "density_g_per_cm3": 6.28, "formation_energy_eV_per_atom": -2.104, "band_gap_eV": 1.84, "least_direct_gap_eV": 1.84, "magnetic_order": "none"}, "structure": {"origin_choice": 2, "cell": {"a": 3.956, "c": 8.469}, "sites": [["La", "2c", 0.25, 0.25, 0.3511], ["Cu", "2a", 0.75, 0.25, 0], ["O", "2b", 0.75, 0.25, 0.5], ["S", "2c", 0.25, 0.25, 0.8391]], "relaxed_in": "MS2", "starting_structure": "a measured one from the Crystallography Open Database", "before_relaxation": {"space_group": "P4/nmm", "origin_choice": 2, "cell": {"a": 3.996, "c": 8.517}, "sites": [["La", "2c", 0.25, 0.25, 0.3522], ["Cu", "2a", 0.75, 0.25, 0], ["O", "2b", 0.75, 0.25, 0.5], ["S", "2c", 0.25, 0.25, 0.839]]}}, "measured": ["Measured at an unlisted temperature: a = 3.996 Å and c = 8.517 Å (Ueda and Hosono, Thin Solid Films 411, 115, 2002; COD 1532334). The relaxed volume is 2.5% smaller. In the measured cell, the relaxed fractional coordinates put every atom within 0.01 Å of its measured place."], "notes_on_the_results": {"notes": ["Relaxed LaCuOS: space group P4/nmm, 8 atoms in the primitive cell, 16.57 Å³ per atom, 6.28 g/cm³", "Neighbours: La has 4 O at 2.35 Å and 4 S at 3.23 Å. Cu has 4 S at 2.40 Å and 4 Cu at 2.80 Å [CuS₄ tetrahedron]. O has 4 La at 2.35 Å. S has 4 Cu at 2.40 Å and 4 La at 3.23 Å. The shortest La–Cu distance is 3.57 Å and La–La 3.77 Å.", "Formation energy: −2.104 eV per atom, from double hcp La (space group P6_3/mmc), fcc Cu (space group Fm-3m), O₂ molecules and orthorhombic S₈ (space group Fddd).", "Magnetism: no moments survive from a start with parallel spins.", "Band gap (MS2): 1.84 eV, direct, at Γ."]}, "run_times": {"this_calculation": ["VASP, MS2 single point, 2 runs (8 atoms): 3.8 min (144 k-points) and 3.9 min (75 k-points, spin-polarised, light settings) on 4 vCPUs.", "The learned potential PET-OMat, finite-difference Hessian to precondition DFT's relaxation (8 atoms): 8 s on 4 vCPUs (AMD EPYC).", "VASP, MS2 relaxation (8 atoms, 75 k-points, 3 steps): 3.5 min on 16 vCPUs (AMD EPYC).", "VASP, MS2 single point with band energies (8 atoms, 64 k-points, bands at 66 k-points): 6.2 min on 4 vCPUs (AMD EPYC).", "Together these used 1.9 vCPU-hours."]}}